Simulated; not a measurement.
{"formula": "HoPd2Sn", "space_group": "Fm-3m", "property": "Mössbauer parameters", "of": {"nucleus": "119Sn"}, "method": {"name": "r²SCAN", "program": "our DFT code", "known_error": "In our tests its isomer shifts missed 27 measured ones by 0.12 mm/s on average, and its splittings were typically a quarter off, and too large for tin(II)."}, "notes": ["The parameters are for atoms at rest. Velocities are for the γ ray of 23.87 keV.", "The isomer shift is against CaSnO₃ or SnO₂, from the density at the nucleus by a straight line that is fitted to the measured shifts of 27 sites. How well it ranks similar crystals hasn't been tested. Any hyperfine field from the 4f moments of Ho is left out.", "The values leave out spin–orbit coupling.", "The remaining notes are on the crystal's structure and ground state.", "A real form can lie above another if it is made at high pressure or temperature. DFT can also misrank two forms, as r²SCAN puts rutile above anatase, and hcp Co above bcc.", "Ho is calculated as trivalent, with its 4f electrons held in the core, so their moment and levels are left out. Its PAW file is pslibrary's, regenerated with an added f projector that was set by agreement with VASP.", "The ground state's values with spin–orbit coupling are our DFT code's without it, plus the changes that VASP finds in r²SCAN, since our DFT code can't add it with our PAW files that hold 4f electrons in the core."], "structure": {"cell": {"a": 6.716}, "sites": [["Ho", "4a", 0, 0, 0], ["Pd", "8c", 0.25, 0.25, 0.25], ["Sn", "4b", 0.5, 0.5, 0.5]], "relaxed_in": "r²SCAN", "starting_structure": "a measured one from the Crystallography Open Database"}, "values": {"sites": {"Sn": {"isomer_shift_mm_per_s": 1.55, "quadrupole_splitting_mm_per_s": 0}}}, "ground_state": {"method": "r²SCAN", "program": "our DFT code", "energy_above_hull_meV_per_atom": 9, "magnetic_order_without_4f_moments": "none"}, "notes_on_the_results": {"notes": ["By Löwdin's projections, Sn's valence shell holds 1.32 s and 3.02 p electrons. These counts move charge from anions to cations, so they compare only between sites with like neighbours, and to about 0.03 electron. In a few test crystals an s electron was worth about +3.6 mm/s of shift, and a p electron −0.4.", "The remaining notes are on the crystal's structure and ground state.", "The crystal lies 9 meV per atom above another structure of this formula, one from Alexandria in space group P6_3/mmc."]}, "run_times": {"this_property": ["Our DFT code, r²SCAN single point with electric field gradients, 2 runs (4 atoms): 15 s (17×17×17 k-mesh) and 32 s (24×24×24 k-mesh) on 4 vCPUs (AMD EPYC).", "Our DFT code, r²SCAN single point (4 atoms, 14×14×14 k-mesh): 13 s on 4 vCPUs (AMD EPYC).", "Together these used 4.0 vCPU-minutes."]}}